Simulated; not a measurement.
{"material": "amorphous C₃₈Si₃₈H₂₄ at 2.109 g/cm³", "nominal_atomic_percent": {"C": 38.0, "H": 24.0, "Si": 38.0}, "how_its_cells_were_made": "Learned potentials (NEPs) cooled 6 melts of about 120 atoms (starting temperature 3400 to 3600 K) at 7.4 to 32 K/ps, at the stated density. Of several coolings of each, the amorphous one of lowest energy was annealed by the learned potential PET-MAD. The amorphous ones were 5 from the NEP fitted to PBEsol. VASP, in r²SCAN+rVV10 without spin, then relaxed each glass's atoms at 0 K. Springs hindered gas molecules from forming while it was hot. The density is an input. So fast a quench leaves far more dangling bonds than a real film has, and the composition may really crystallise or unmix.", "remarks": ["Some of these results are doubtful; see the notes after them."], "cell": "Number 2 of 5. One cell's values scatter about the glass's.", "atoms_in_the_cell": {"C": 47, "H": 30, "Si": 47}, "structure": {"method": "A learned potential's quench, last relaxed in r²SCAN+rVV10 by our DFT code.", "cubic_cell_side_angstrom": 11.466, "positions_angstrom": {"C": [[7.25, 2.05, 9.71], [11.14, 6.11, 7.3], [7.78, 2.39, 5.09], [9.47, 10.48, 7.6], [9.29, 4.95, 5.46], [0.47, 9.06, 7.84], [8.47, 5.24, 6.81], [5.17, 5.84, 2.09], [7.9, 4.46, 2.71], [6.99, 9.31, 6.61], [5.6, 6.72, 7.43], [0.76, 1.31, 6.06], [7.46, 5.24, 11.16], [0.35, 6.49, 9.75], [1.31, 6.94, 1.36], [6.82, 0.75, 7.28], [2.43, 1.73, 3.42], [10.59, 8.83, 11.29], [8.7, 1.28, 9.65], [7.12, 3.1, 8.57], [2.67, 4.64, 2.57], [10.12, 9.98, 10.64], [2.17, 2.58, 0.19], [8.63, 7.57, 8.99], [2.68, 3.76, 5.85], [3.06, 5.49, 11.1], [9.77, 4.24, 9.48], [5.74, 4.04, 6.53], [3.9, 3.84, 9.04], [9.61, 7.82, 5.92], [5.14, 3.23, 0.56], [6.93, 6.65, 4.71], [2.65, 6.21, 7.89], [5.64, 6.06, 8.83], [4.63, 8.47, 3.33], [7.26, 10.38, 9.69], [0.96, 3.43, 8.63], [3.92, 8.66, 6.25], [9.76, 2.37, 7.18], [11.41, 4.09, 1.76], [0.7, 5.89, 4.34], [8.84, 3.01, 0.44], [5.19, 11.22, 4.61], [0.45, 0.32, 8.84], [4.02, 5.9, 4.91], [5.09, 3.1, 3.75], [0.0, 4.5, 0.24]], "H": [[9.35, 6.61, 3.3], [10.38, 2.69, 4.3], [5.85, 10.84, 3.81], [0.97, 0.24, 6.11], [0.72, 0.6, 9.86], [2.45, 1.52, 0.14], [5.14, 9.12, 8.66], [1.06, 9.73, 1.48], [3.11, 9.12, 6.82], [5.73, 9.22, 0.81], [11.1, 10.08, 5.27], [7.14, 1.82, 2.56], [2.67, 10.18, 4.36], [1.92, 0.77, 3.25], [6.63, 9.72, 10.28], [6.56, 7.78, 10.78], [4.85, 0.38, 9.29], [2.53, 10.02, 9.4], [8.12, 0.0, 0.65], [3.6, 10.14, 1.4], [7.95, 9.13, 4.03], [7.64, 7.03, 1.73], [7.99, 1.32, 4.94], [4.8, 0.82, 2.22], [5.0, 2.14, 0.7], [3.4, 1.22, 5.86], [2.63, 10.97, 7.2], [10.86, 8.46, 2.67], [11.41, 1.4, 5.34], [3.84, 7.88, 0.74]], "Si": [[1.17, 5.92, 11.26], [7.05, 3.32, 11.26], [7.05, 6.65, 9.94], [0.13, 1.91, 7.73], [0.65, 3.04, 10.6], [8.08, 9.38, 8.28], [10.76, 10.26, 8.9], [6.34, 10.97, 6.08], [3.6, 3.66, 10.91], [0.95, 7.19, 8.13], [10.8, 6.14, 5.49], [10.16, 7.31, 10.28], [5.45, 8.56, 7.32], [10.57, 9.35, 6.46], [3.86, 6.78, 6.53], [2.51, 4.16, 7.77], [5.2, 6.81, 3.74], [2.33, 5.17, 4.55], [1.76, 3.06, 2.05], [4.51, 8.99, 1.63], [6.97, 5.73, 1.45], [2.26, 2.05, 5.3], [9.37, 6.75, 7.46], [8.73, 3.83, 8.07], [5.6, 4.17, 8.39], [6.71, 5.69, 6.33], [6.97, 2.96, 3.51], [3.28, 6.25, 1.35], [6.78, 2.52, 6.71], [6.33, 0.47, 9.1], [9.44, 5.12, 11.07], [4.01, 9.56, 4.6], [0.83, 5.59, 2.59], [11.3, 4.94, 8.72], [4.47, 4.1, 5.28], [3.8, 5.78, 9.38], [8.64, 11.18, 10.75], [4.37, 1.33, 3.55], [1.7, 10.48, 8.24], [9.85, 2.53, 10.42], [0.2, 8.52, 1.42], [8.38, 5.7, 3.99], [9.5, 3.73, 1.89], [4.56, 4.11, 2.25], [8.84, 0.8, 7.77], [7.87, 8.25, 5.23], [9.47, 3.09, 5.43]]}}, "density": {"method": "It's an input.", "g_per_cm3": 2.11}, "pressure": {"method": "The static pressure at that density, in r²SCAN+rVV10 by our DFT code.", "known_error": "It was within 1.5 GPa of VASP's in 19 films. It depends on the quench, and isn't a prediction of a deposited film's stress.", "gpa": -4.5}, "thermal_conductivity": {"method": "Calculated by the harmonic theory of Allen and Feldman, in r²SCAN+rVV10 without spin, by our plane-wave PAW DFT code. That relaxed the cell's atoms again at its volume, to 0.003 eV/Å, and found its force constants by perturbation theory, at 500 eV and the k-point (¼, ¼, ¼). They were interpolated to 4×4×4 wavevectors, with the long-ranged forces of the Born charges. A mode's diffusivity sums its couplings to the others by the heat flux, and we gave that sum's delta function a Gaussian's standard deviation of 1.7 meV, which is four spacings of the lower half of the modes. The modes have Bose–Einstein statistics, and the structure is frozen at every temperature. Anharmonicity, the long free paths of sound waves, any electrons' heat and a film's interfaces are left out.", "known_error": "It failed its check, and can read far too low. For 17 films of silicon nitride, silicon and carbon at room temperature, it gave a median 0.7 of the measured value, and 0.4 to 1.0 for eight in ten. It told them apart no better than one constant does. Hydrogenated silicon came out at a third of the measured value, and a bulk diamond-like carbon at under a tenth. Three carbon films read 0.8 to 1.5 at room temperature, and 0.4 to 0.9 at 100 K.", "cautions": ["Some of these results are doubtful; see the notes after them."], "at_300_k_w_per_m_k": 0.775, "along_x_y_and_z_at_300_k_w_per_m_k": [0.826, 0.704, 0.796], "by_temperature_w_per_m_k": {"100 K": 0.321, "150 K": 0.493, "200 K": 0.619, "250 K": 0.709, "300 K": 0.775, "400 K": 0.861, "500 K": 0.911, "600 K": 0.941}, "notes_on_the_results": {"cautions": ["In this cell, halving or doubling the Gaussian changes the value at 100 K by 15%."]}}, "dielectric_response": {"method": "Perturbation theory in r²SCAN+rVV10 by our DFT code, on a shifted 2×2×2 mesh, with the ions' part from the harmonic modes at Γ. One soft mode can dominate that part in a cell.", "known_error": "These weren't checked against measurements, and defect levels in a quenched cell's gap can inflate them. In 16 cells the electronic constant was a median 7% above that of a method in VASP, and the static one 11%.", "electronic_dielectric_constant": 5.59, "static_dielectric_constant": 8.28, "mean_born_charges_e": {"C": -2.09, "H": -0.36, "Si": 2.32}}, "notes_on_the_results": {"remarks": ["1 of the 6 melts ended with crystallites or stacked layers, and is left out."]}, "run_times": ["r²SCAN+rVV10 relaxation, perturbation theory with a field and Allen–Feldman sums in our DFT code (124 atoms): 798 s on 16 vCPUs (AMD EPYC)."]}